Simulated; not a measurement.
{"formula": "KHoBeF6", "space_group": "P2_1/m", "property": "lattice thermal conductivity", "of": {"temperature_K": 600}, "method": {"name": "the phonons' Boltzmann equation with three-phonon, four-phonon and isotope scattering, and wave-like tunnelling between branches, on forces from r²SCAN", "program": "Our DFT code, phono3py 4.13 and FourPhonon 1.3, with our own scripts for the force constants", "known_error": "In our tests near 300 K, some in PBEsol, crystals that were too anharmonic for this method or had imaginary modes came out at 0.3 to 4 times the measured value."}, "notes": ["The crystal is taken as perfectly ordered, and any mixing of its elements on one kind of site, as in a solid solution, would usually lower the conductivity, and greatly if their masses differ widely.", "An element's sites are numbered in the order in which the structure lists them.", "Wavevectors q are in the reciprocal axes of the conventional cell.", "Our tests of these vibrations against measurement had no crystal with a partly filled 4f shell in the core.", "The remaining notes are on the crystal's structure and ground state.", "Ho is calculated as trivalent, with its 4f electrons held in the core, so their moment and levels are left out. Its PAW file is pslibrary's, regenerated with an added f projector that was set by agreement with VASP.", "The gap in r²SCAN is usually too narrow, but the 4f levels that are left out, above all Pr's and Tb's, can really lie inside a wide gap, and make the real one narrower still."], "caution": "Some of these results are doubtful; see the notes after them.", "values": {"conductivity_W_per_m_K": null}, "structure": {"cell": {"a": 6.29, "b": 5.781, "c": 6.936, "beta": 112.89}, "sites": [["K", "2e", 0.0701, 0.25, 0.2078], ["Ho", "2e", 0.3867, 0.25, 0.8212], ["Be", "2e", 0.7668, 0.25, 0.5357], ["F", "2e", 0.5509, 0.25, 0.5856], ["F", "2e", 0.9878, 0.25, 0.7413], ["F", "4f", 0.2291, 0.5351, 0.5964], ["F", "4f", 0.3202, 0.5019, 0.0377]], "relaxed_in": "r²SCAN", "starting_structure": "a calculated one from the Materials Project"}, "ground_state": {"method": "r²SCAN", "program": "our DFT code", "energy_above_hull_meV_per_atom": 0, "magnetic_order_without_4f_moments": "none"}, "notes_on_the_results": {"notes": ["The conductivity isn't settled, since at 600 K the calculated widths of its phonons are on average 15.4% of their frequencies, counting none as over 100%, and we trust this perturbation theory only up to 8%. Without four-phonon scattering, whose calculated rates are unsure once they are so high, the mean width would be 7.9%. The fitted force constants give no imaginary phonon.", "The solution itself came to 0.86 W/(m K), as a mean over directions. That and the figures below may be far off, and count as no values. In our tests, crystals that were too anharmonic mostly came out at 0.4 to 0.9 times their measured conductivities, but CuI at 4 times. The force constants were fitted to the forces in 78 randomly displaced supercells, with Born charges found by perturbation theory in our DFT code with r²SCAN.", "By direction, the solution came to 0.91 W/(m K) along a, 0.99 along b and 0.74 along c, and its principal values are 0.68, 0.92 and 0.99. The lowest lies 7° from the normal to a and b.", "The heat capacity is 3.01 MJ/(m³ K). In displacements as large as classical thermal motion's, the cubic forces are 26% of the harmonic ones. The strongest bonds set that figure, which says little of a loosely held atom. Over all the modes, most of which carry little heat, the phonons' widths are on average 15.4% of their frequencies, and would be 7.9% without four-phonon scattering. Four-phonon collisions make 38% of the scattering of those that carry the heat.", "Half of the heat is carried by phonons below 65 cm⁻¹, and nine tenths below 387, in a spectrum that reaches 928 and whose widest gap runs from 627 to 775. Half is carried by free paths of over 1.0 nm, in modes that hold 1.8% of the heat capacity. Half is carried by phonons that are faster than 2.1 km/s, and half by those that live longer than 0.47 ps. These medians follow whichever modes still carry the heat, so more scattering can raise them.", "By frequency, in steps of 100 cm⁻¹ from zero, the shares of the heat are 60, 12, 10, 9, 3, 0, 0, 1 and 5%. By branch, counted from the lowest at each wavevector, the first 6 carry 17, 25, 11, 4, 2 and 1%, and the other 48 together 41%.", "These are the 8 modes with the largest shares of the heat on this mesh of 441 wavevectors, each with its number of equivalent wavevectors, its frequency, speed and lifetime, and their joint share: branch 3 at q = (1/7, 0, 0), ×2, 34 cm⁻¹, 4.0 km/s, 4.0 ps, 3.1%; branch 1 at q = (0, 0, 1/7), ×2, 19 cm⁻¹, 3.0 km/s, 7.3 ps, 2.8%; branch 2 at q = (1/7, 1/9, 0), ×4, 30 cm⁻¹, 2.9 km/s, 3.8 ps, 2.4%; branch 2 at q = (1/7, 0, 0), ×2, 23 cm⁻¹, 2.8 km/s, 6.0 ps, 2.2%; branch 3 at q = (1/7, 0, −1/7), ×2, 37 cm⁻¹, 4.0 km/s, 2.4 ps, 1.8%; branch 1 at q = (1/7, 1/9, −1/7), ×4, 26 cm⁻¹, 2.8 km/s, 2.5 ps, 1.5%; branch 2 at q = (1/7, 0, −1/7), ×2, 22 cm⁻¹, 2.7 km/s, 4.1 ps, 1.4%; branch 2 at q = (1/7, 1/9, −1/7), ×4, 28 cm⁻¹, 2.6 km/s, 2.7 ps, 1.4%. The modes nearest Γ also stand for the longer waves that the mesh misses, so their shares, and those of the lowest frequencies, depend on the mesh. The four-phonon rates are sampled at random, so the lifetime and share of a mode that is scattered mostly that way can be far off.", "It would be 43% higher without four-phonon scattering, the same with one isotope of each element, and the same by relaxation times, which treat every collision as resisting the flow. Tunnelling between modes gives 61% of it, or 0.53 W/(m K), which is left out of the shares of the heat above. Our own correction for the longest sound waves, which phono3py's mesh samples poorly, gives 4% of the conductivity. In grains of 100 nm, whose walls scatter every phonon, it is 0.85 W/(m K), or 99% as much. That includes 0.53 W/(m K) of tunnelling, which was calculated again with the walls' scattering added to the modes' widths. Of the heat in those grains, tunnelling aside, half is carried below 68 cm⁻¹ and nine tenths below 393, and the lowest three branches carry 51%. With tunnelling, the conductivity within such a grain is 0.89 W/(m K) along a, 0.99 along b and 0.72 along c. Tunnelling isn't calculated again for the mean values without four-phonon scattering and with one isotope of each element, but is held at 0.53 W/(m K).", "By the fitted force constants, the lowest optical mode at Γ is 64 cm⁻¹, with 93% of its kinetic energy on F (73% on F3 and 13% on F1); and the lowest mode of the waves that double the cell, at q = (0, 0, 1/2), is 27 cm⁻¹, with 89% of its kinetic energy on F (65% on F3 and 14% on F1). Under 40 cm⁻¹ the fit can be off by tens of cm⁻¹, and can hide a weak instability. A mode can be low because its atoms are heavy, so these shares needn't show which atom is held most loosely.", "At 600 K its phonons are strongly damped. Heat then also shifts their frequencies, which is left out, and can change the value by a third or more. The 4f levels of Ho, which scatter phonons and hold heat in a real crystal, are left out.", "A separate calculation of its harmonic spectrum, by frozen waves, found no imaginary mode at its own wavevectors."]}, "run_times": {"this_property": ["Drawing of randomly displaced supercells: 3 s on 4 vCPUs (Intel Xeon).", "Our DFT code, r²SCAN single point, 72 runs: from 8 s (72 atoms, 4 k-points) to 32 s (90 atoms, 9 k-points) on 16 vCPUs, summing to 18 min.", "Our DFT code, r²SCAN single point, 10 runs: from 16 s (54 atoms, 4 k-points) to 25 s (90 atoms, 2 k-points) on 4 vCPUs (AMD EPYC), summing to 3.5 min.", "Our DFT code, r²SCAN DFPT permittivity and Born charges with their ground state (18 atoms, 40 k-points): 77 s on 16 vCPUs (AMD EPYC).", "phono3py and FourPhonon, phonon Boltzmann transport with three-phonon scattering and randomly sampled four-phonon processes, after a fit of force constants to given forces (18 atoms, 441 three-phonon q-points): 6.7 min on 16 vCPUs (AMD EPYC).", "Together these used 7.2 vCPU-hours."]}}